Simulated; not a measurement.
{"formula": "Hf4ZrPd", "space_group": "P4/mmm", "property": "plasma frequency and Fermi velocity", "method": {"name": "r²SCAN", "program": "The DFT code and BoltzTraP2 26.3.1", "known_error": "In our tests on 28 metals, its plasma frequencies missed the measured ones by 13% in the median and were mostly too high, most of all in the magnets Fe and FeSn, at 1.7 and 2.6 times the measured."}, "notes": ["BoltzTraP2 interpolated the bands from 396 irreducible k-points. The sums over the Fermi surface are at 300 K, without spin–orbit coupling. The plasma frequency is Drude's, unscreened. All electrons are taken to have one mean free path λ, which isn't calculated. Correlations that make electrons heavier are left out."], "structure": {"cell": {"a": 3.182, "c": 12.468}, "sites": [["Hf", "2g", 0, 0, 0.3556], ["Hf", "2h", 0.5, 0.5, 0.1865], ["Zr", "1a", 0, 0, 0], ["Pd", "1d", 0.5, 0.5, 0.5]], "relaxed_in": "r²SCAN", "starting_structure": "a calculated one from the Alexandria database"}, "values": {"plasma_frequency_eV": 3.41, "rms_fermi_velocity_1e5_m_per_s": 3.19, "resistivity_times_mean_free_path_1e-16_ohm_m2": 14.9, "lowest_plasma_frequency_eV": 2.38, "highest_plasma_frequency_eV": 3.83, "resistivity_times_mean_free_path_along_best_axis_1e-16_ohm_m2": 12.1, "resistivity_times_mean_free_path_along_worst_axis_1e-16_ohm_m2": 28.2}, "ground_state": {"method": "r²SCAN", "program": "dft", "energy_above_hull_meV_per_atom": 49, "magnetic_order": "none"}, "notes_on_the_results": {"notes": ["The plasma frequency is 3.83 eV in the ab plane and 2.38 along c, with a root mean square of 3.41. On their own k-mesh, these sums have 0.92 states per eV and atom at the Fermi level.", "The resistivity times λ is 12.1 × 10⁻¹⁶ Ω m² in the ab plane and 28.2 along c, with a harmonic mean of 14.9."]}, "run_times": {"this_property": ["r²SCAN single point with band energies, 2 runs (6 atoms, 392 k-points): 14 s (bands at 72 k-points) and 24 s (bands at 180 k-points) on 4 vCPUs (AMD EPYC).", "r²SCAN single point with band energies, 3 runs (6 atoms, 392 k-points): from 12 s (bands at 396 k-points) to 18 s (bands at 320 k-points) on 16 vCPUs (AMD EPYC), summing to 43 s.", "BoltzTraP2, band interpolation and Boltzmann transport, 3 runs (6 atoms, 7 bands): from 3 s (72 irreducible k-points) to 4 s (396 irreducible k-points) on 4 vCPUs (Intel Xeon), summing to 11 s.", "Together these used 15 vCPU-minutes."]}}